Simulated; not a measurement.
{"formula": "TlCu2S2", "space_group": "I4/mmm", "property": "surface energy and work function", "of": {"face": "(1 0 1)", "termination": "S, with Cu at 0.37 Å beneath it as cut"}, "method": {"name": "r²SCAN on a slab", "program": "dft", "known_error": "In our r²SCAN tests, work functions were 0.2 eV too low on average and up to 0.7 (37 faces of 16 crystals), and five elements' mean surface energies within 21% of measurement; compounds' are untested."}, "notes": ["The surface stress is rough: in our test on one face of a metal, it went from 0.8 to 1.9 N/m with the mesh and the thickness.", "The cut breaks 15.1 Tl–S (3.34 Å), 7.5 Cu–Cu (2.66 Å), 7.5 Cu–S (2.33 Å) and 3.8 Tl–Tl (3.76 Å) bonds per nm², for the two new faces together.", "The slab is bare and stoichiometric. A learned potential (PET-OMat) chose its cut and starting positions, from which r²SCAN relaxed it. A reconstruction may have been missed, and no other thickness was tried.", "The values leave out spin–orbit coupling."], "structure": {"cell": {"a": 3.759, "c": 13.615}, "sites": [["Tl", "2a", 0, 0, 0], ["Cu", "4d", 0, 0.5, 0.25], ["S", "4e", 0, 0, 0.3517]], "relaxed_in": "r²SCAN", "starting_structure": "a measured one from the Crystallography Open Database", "slab": {"atoms": 20, "thickness_A": 14.5, "surface_cell": {"a": 3.76, "b": 7.31, "gamma": 104.9}}}, "values": {"surface_energy_J_per_m2": 0.42, "work_function_eV": 5.36, "tensile_surface_stress_averaged_over_directions_N_per_m": 0.0, "outer_atoms_move_out_from_slab_middle_A": {"S": 0.11}}, "ground_state": {"method": "r²SCAN", "program": "dft", "energy_above_hull_meV_per_atom": 0, "magnetic_order": "none"}, "notes_on_the_results": {"notes": ["Another cut of this face gives 0.38 J/m²."]}, "run_times": {"this_property": ["The learned potential PET-OMat, first guess at the structure, which DFT may not use (5 atoms): 8 s on 4 vCPUs (Intel Xeon).", "The learned potential PET-OMat, screening and relaxations of candidate slabs, 3 runs (at most 112 atoms): from 38 s (1 face) to 2.1 min (12 faces) on 16 vCPUs, summing to 3.7 min.", "r²SCAN relaxation in a fixed cell, 4 runs (cell with vacuum): from 13 s (20 atoms, 49 k-points, 3 steps) to 56 s (40 atoms, 25 k-points, 5 steps) on 16 vCPUs (AMD EPYC), summing to 2.1 min.", "r²SCAN single point, 6 runs: from 15 s (20 atoms, 121 k-points, cell with vacuum) to 60 s (40 atoms, 64 k-points, cell with vacuum) on 16 vCPUs (AMD EPYC), summing to 3.2 min.", "r²SCAN single point, 2 runs (5 atoms): 66 s (2,160 k-points) and 78 s (2,070 k-points) on 4 vCPUs (Intel Xeon).", "Together these used 2.6 vCPU-hours.", "These runs were for 4 cuts of its faces together."]}}